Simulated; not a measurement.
{"formula": "YHBrCl", "space_group": "R3m", "property": "one free layer's structure and bands, and the energy to peel it off the crystal", "method": {"name": "r²SCAN+rVV10, with HSE06 for the gap that is marked so", "program": "dft", "known_error": "In our tests its exfoliation energies lay within the wide scatter of measurements for three crystals and 35% under the one measurement for a fourth, the gaps of 11 monolayers were on average a fifth narrower than tunnelling spectra give on a substrate (which itself narrows them), and the ionisation energies of three dichalcogenides were within 0.15 eV of the usual values on a substrate, so that with the narrow gaps their affinities came out 0.4 to 0.6 eV too large, while wide-gap BN's ionisation energy was 1.5 eV too small. Those tests were all without HSE06."}, "notes": ["The layer is polar, so its ionisation energies and affinities are for its lower face and then its upper one, by the heights in its structure.", "The layer's values leave out spin–orbit coupling.", "The shortest contact between the crystal's layers is Br–Cl.", "The layer was relaxed with about 14 Å of vacuum between its images, keeping its symmetry, and wasn't tested for distortions or unstable vibrations. Its cell is converged to about 0.3% by its stress, with any steps made between relaxations in fixed cells.", "The space group and the ground state are the bulk crystal's, as are the sizes of the errors in the later notes, though their warnings about the method hold for the layer too.", "The remaining notes are on the crystal's structure and ground state.", "The gap of a halide in r²SCAN+rVV10 is typically 25 to 35% too narrow, by our tests."], "caution": "Some of these results are doubtful; see the notes after them.", "values": {"exfoliation_energy_meV_per_Å2": 13.2, "exfoliation_energy_meV_per_atom": 41, "layer_band_gap_eV": 4.66, "layer_gap_is_direct": true, "layer_valence_top_at": "a point 0.2 of the way from Γ to M", "layer_conduction_bottom_at": "a point 0.2 of the way from Γ to M", "layer_band_gap_hse06_eV": 5.32, "layer_ionisation_energy_eV": [7.37, 7.32], "layer_electron_affinity_eV": [2.71, 2.66], "layer_step_in_vacuum_level_eV": 0.05, "layer_magnetic_order": "none", "layer_thickness_between_outermost_nuclei_Å": 3.66, "layer_strain_when_freed_percent": 0.0, "layer_spacing_in_the_crystal_Å": 6.75, "shortest_contact_between_layers_Å": 3.78}, "structure": {"free_layer": {"layer_group_in_its_standard_setting": "p3m1", "cell": {"a": 3.773, "b": 3.773, "gamma": 120.0}, "columns": ["element", "x", "y", "height_Å"], "atoms": [["Y", 0.3333, 0.6667, -0.102], ["H", 0.6667, 0.3333, -0.082], ["Br", 0.0, 0.0, 1.832], ["Cl", 0.0, 0.0, -1.832]], "relaxed_in": "r²SCAN+rVV10"}, "bulk_crystal": {"cell": {"a": 3.773, "c": 20.257}, "sites": [["Y", "3a", 0, 0, 0], ["H", "3a", 0, 0, 0.3343], ["Br", "3a", 0, 0, 0.762], ["Cl", "3a", 0, 0, 0.5813]], "relaxed_in": "r²SCAN+rVV10", "starting_structure": "a calculated one from the Alexandria database"}}, "ground_state": {"method": "r²SCAN+rVV10", "program": "dft", "energy_above_hull_meV_per_atom": 2, "magnetic_order": "none"}, "notes_on_the_results": {"notes": ["Where the edges lie is less sure than the gap, since other valleys may come close.", "In HSE06, by the DFT code, at the same positions and without spin–orbit coupling or a dipole correction, the layer's gap is 5.32 eV, direct or nearly so. The crystal's gap in HSE06 is 4.99 eV."]}, "run_times": {"this_property": ["r²SCAN+rVV10 single point, 6 runs (4 atoms): from 5 s (144 k-points) to 9 s (36 k-points, cell with vacuum) on 4 vCPUs, summing to 45 s.", "r²SCAN+rVV10 relaxation in a fixed cell, 2 runs (4 atoms): 9 s (144 k-points, 2 steps) and 13 s (36 k-points, cell with vacuum, 3 steps) on 4 vCPUs (Intel Xeon).", "r²SCAN+rVV10 single point with band energies, 3 runs (4 atoms, 36 k-points, cell with vacuum): from 16 s (bands at 40 k-points) to 23 s (bands at 39 k-points) on 4 vCPUs (Intel Xeon), summing to 57 s.", "HSE06 single point with band energies, 2 runs (4 atoms): 7 s (64 k-points, bands at 2 k-points) and 17 s (36 k-points, bands at 3 k-points, cell with vacuum) on 16 vCPUs (AMD EPYC).", "Together these used 15 vCPU-minutes."]}}